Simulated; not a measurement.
{"material": "amorphous SiO₂/largely crystalline HfO₂ with an oxide layer of 75% Na and 25% Ta", "family": "dipole layers between amorphous silica and largely crystalline hafnia", "design": {"dopant": "Na", "codopant": "Ta", "share": 25}, "added_cations_1e14_per_cm2": {"Na": 5.44, "Ta": 1.81}, "method": "Learned potentials made this structure. NEP89 quenched the two films, and PET-MAD relaxed them, and then, with every mass set to 25 u, melted the middle of the stack at 5000 K, held it at 3200 K for 4.5 ps, cooled it to 1400 K in 9 ps and then to 100 K, and relaxed it. r²SCAN at 500 eV (PAW, Γ point, dipole correction) then relaxed it for up to 12 steps, towards 0.12 eV/Å. Atoms tagged 0 stayed where the potentials put them, and those tagged 2 moved as one body. The undoped stacks' and crystalline oxides' values were calculated beforehand in the DFT code, with the same PAW files. A threshold shift is the vacuum step of a blank, which is the same stack with a layer of HfO₂, less this stack's.", "check_against_measurements": "This method missed its check: for six elements, differences between mean shifts were 0.32 V off, where 0.25 was allowed and predicting no change gives 0.44. That supports a large change's direction, and not its size. The other quantities are unchecked. No measured shift was compared for Na.", "limits": "There is no silicon channel, gate metal or fixed charge, and the layer was put at the interface by hand. The potentials have no explicit long-range electrostatics. PET-MAD's energies favour large dipoles more than r²SCAN's do, so it probably exaggerates differences between layers. The slab's free faces can set its gap. The melt's height is fixed by an assumed volume for each oxide, which the added thickness mostly repeats.", "note": "This is one small glass. Its step scatters from glass to glass by 0.6 to 1.2 V, depending on the layer, so only the mean of many is a prediction. A state's shares are as the DFT code divides it among the atoms, and another division would give other shares.", "zero_of_the_shifts": "The blank only adds HfO₂ to HfO₂, which should shift nothing, yet its vacuum step lies 0.26 ± 0.05 V from that of the stack with no layer, for an unknown cause. So the zero of these shifts is unsure by about that much, and those from the blank were mostly more negative than the measured ones.", "threshold_shift_of_all_cells_V": {"mean": -1.334, "standard_error": 0.088, "cells": 127, "mean_from_the_stack_with_no_layer": -1.066}, "r2SCAN": {"vacuum_step_hafnia_less_silica_eV": 0.767, "slab_gap_eV": 3.298, "highest_filled_state_shares": {"Si": 0.0, "O": 0.96, "Hf": 0.04, "Na": 0.0, "Ta": 0.0}, "lowest_empty_state_shares": {"Si": 0.14, "O": 0.6, "Hf": 0.1, "Na": 0.1, "Ta": 0.05}, "threshold_shift_V": -2.24, "largest_force_left_eV_per_angstrom": 0.102, "dopants": {"Na": {"effective_coordination_number": 3.61, "oxygen_bond_angstrom": 2.34, "share_of_its_oxygens_on_Si": 0.52, "share_of_its_oxygens_on_Hf": 0.48}, "Ta": {"effective_coordination_number": 4.22, "oxygen_bond_angstrom": 1.875, "share_of_its_oxygens_on_Si": 0.0, "share_of_its_oxygens_on_Hf": 1.0}}, "Si_O_Si_bridges": 45, "oxygens_on_one_Si": 6, "O_O_bonds": 0}, "structure_from_the_learned_potentials": {"cell_angstrom": [10.5, 10.5, 28.0], "elements": "Si Si O O O O O Si O O Si O O O Si O O O Si O O Si Si O O O O Si O O O O Si O Si O Si O Si O O O O O Si O Si Si Si O O Si Si O O O O O O Si O O O O O Si O Si Si O Si O O O O Hf O Hf Hf Hf O O O O O O Hf Hf Hf O O O Hf Hf Hf O O O O O Hf O O O O Hf Hf O O Hf O Hf O O O Hf Hf O O O Hf Hf O O Hf O Hf Hf O Hf O Hf O O O O O O O O O O O O Na O Ta Na O Na Na O O Na O O O O Na Ta", "tags": "0001110101000000110010010001101100011110110111111000000001011011000101102221221221121121121221121121222211112222121212121211112221221111111122221111111111111111", "positions_angstrom": [[7.484, 8.54, 5.998], [7.099, 0.85, 5.987], [1.597, 6.34, 5.656], [6.092, 9.98, 14.608], [5.134, 5.766, 11.463], [8.333, 10.355, 11.286], [4.735, 9.194, 8.665], [1.856, 9.152, 11.404], [6.748, 2.186, 5.121], [9.646, 2.525, 11.199], [2.865, 2.581, 6.123], [6.34, 3.605, 7.231], [8.898, 7.745, 6.045], [1.711, 3.65, 5.687], [1.023, 4.974, 6.298], [5.766, 0.5, 6.887], [0.195, 5.713, 12.879], [7.929, 5.692, 11.678], [5.43, 6.338, 5.762], [4.28, 2.982, 5.483], [6.308, 1.666, 11.444], [6.027, 9.98, 8.137], [9.657, 0.68, 7.817], [9.94, 4.511, 9.526], [5.428, 6.012, 7.377], [2.886, 7.628, 7.613], [1.308, 4.886, 7.9], [3.916, 4.72, 11.349], [1.193, 6.233, 10.282], [9.919, 5.189, 6.106], [6.681, 0.265, 9.382], [8.093, 8.049, 12.943], [6.574, 5.019, 8.014], [10.076, 2.051, 8.612], [5.82, 3.424, 5.69], [1.568, 2.827, 9.992], [6.73, 0.12, 11.016], [4.372, 3.45, 12.262], [1.311, 6.238, 11.922], [6.456, 7.503, 5.332], [3.904, 1.728, 10.378], [9.408, 7.987, 10.672], [7.07, 8.876, 7.546], [1.588, 7.809, 12.268], [6.56, 5.86, 10.773], [6.584, 4.729, 9.591], [8.193, 7.351, 11.532], [4.713, 1.913, 11.852], [9.547, 9.595, 10.467], [3.097, 2.569, 7.723], [2.08, 8.963, 5.527], [1.762, 10.338, 6.357], [2.645, 7.499, 6.008], [8.332, 1.097, 7.007], [2.472, 10.2, 7.801], [7.482, 9.965, 5.187], [10.321, 6.966, 8.057], [2.465, 8.749, 9.963], [4.007, 6.961, 5.319], [0.43, 5.71, 8.991], [2.856, 10.016, 12.258], [2.395, 1.121, 5.603], [9.482, 10.005, 8.917], [3.71, 4.236, 9.81], [0.201, 0.15, 6.687], [9.241, 6.435, 6.935], [7.943, 5.784, 7.627], [10.448, 2.967, 9.916], [3.154, 8.936, 8.535], [0.444, 10.001, 11.188], [3.059, 2.78, 9.376], [5.884, 4.93, 5.034], [5.53, 4.214, 20.949], [5.532, 7.715, 20.943], [8.057, 0.721, 21.143], [0.229, 7.808, 18.679], [8.054, 7.719, 21.14], [4.273, 0.714, 22.526], [5.924, 0.881, 18.711], [9.523, 4.217, 22.538], [2.803, 7.711, 21.134], [4.56, 0.623, 17.224], [3.867, 4.498, 17.988], [0.282, 0.727, 20.945], [9.87, 9.71, 18.043], [1.513, 6.198, 19.258], [4.274, 4.212, 22.532], [0.146, 2.57, 16.336], [3.145, 2.461, 17.542], [5.563, 2.466, 22.906], [7.396, 5.931, 14.734], [0.279, 4.215, 20.955], [9.523, 7.718, 22.527], [7.086, 8.017, 14.675], [2.298, 5.759, 17.465], [3.124, 2.46, 22.961], [1.64, 3.897, 16.708], [6.94, 2.515, 19.305], [0.315, 9.469, 22.889], [5.733, 9.609, 11.703], [1.691, 9.465, 21.422], [0.281, 7.713, 20.945], [2.807, 0.718, 21.136], [3.124, 9.462, 22.947], [6.466, 5.957, 19.307], [0.678, 0.709, 18.809], [5.625, 4.103, 18.882], [3.374, 9.143, 15.093], [8.373, 5.973, 22.96], [9.526, 0.718, 22.53], [5.534, 0.725, 20.947], [1.687, 2.465, 21.435], [6.617, 9.445, 19.159], [5.562, 9.466, 22.894], [3.09, 6.134, 15.422], [6.939, 5.967, 21.432], [4.484, 9.51, 13.331], [8.055, 4.218, 21.152], [6.074, 7.633, 16.541], [3.124, 5.967, 22.958], [6.989, 7.598, 18.381], [6.942, 9.469, 21.43], [1.775, 2.311, 19.273], [8.543, 8.842, 15.71], [8.844, 0.086, 16.566], [7.049, 0.94, 16.893], [4.272, 7.712, 22.522], [1.687, 5.962, 21.434], [8.376, 9.468, 22.958], [5.502, 1.291, 15.448], [0.313, 5.969, 22.906], [6.939, 2.468, 21.437], [1.588, 9.419, 19.287], [6.738, 2.81, 14.693], [0.85, 7.108, 16.945], [1.591, 1.196, 16.981], [5.148, 7.625, 13.997], [9.831, 1.127, 15.165], [9.365, 3.967, 15.526], [3.658, 7.371, 17.612], [8.375, 2.467, 22.966], [5.563, 5.966, 22.898], [0.315, 2.464, 22.909], [2.803, 4.214, 21.149], [0.106, 6.965, 14.826], [4.552, 1.14, 13.283], [7.526, 4.272, 15.54], [3.86, 8.618, 19.328], [2.688, 5.352, 12.153], [7.608, 2.549, 9.621], [3.273, 4.188, 14.352], [8.845, 7.218, 18.385], [4.074, 2.64, 15.739], [9.83, 0.936, 12.855], [4.512, 2.332, 19.022], [9.657, 1.791, 17.812], [6.912, 7.409, 10.444], [6.749, 4.334, 17.181], [9.243, 4.174, 12.649], [4.128, 7.611, 15.8]]}, "structure_after_r2SCAN": {"cell_angstrom": [10.5, 10.5, 28.0], "elements": "Si Si O O O O O Si O O Si O O O Si O O O Si O O Si Si O O O O Si O O O O Si O Si O Si O Si O O O O O Si O Si Si Si O O Si Si O O O O O O Si O O O O O Si O Si Si O Si O O O O Hf O Hf Hf Hf O O O O O O Hf Hf Hf O O O Hf Hf Hf O O O O O Hf O O O O Hf Hf O O Hf O Hf O O O Hf Hf O O O Hf Hf O O Hf O Hf Hf O Hf O Hf O O O O O O O O O O O O Na O Ta Na O Na Na O O Na O O O O Na Ta", "tags": "0001110101000000110010010001101100011110110111111000000001011011000101102221221221121121121221121121222211112222121212121211112221221111111122221111111111111111", "positions_angstrom": [[7.484, 8.54, 5.998], [7.099, 0.85, 5.987], [1.597, 6.34, 5.656], [6.057, 10.345, 14.478], [4.903, 6.157, 11.156], [8.336, 10.403, 11.22], [4.735, 9.194, 8.665], [1.853, 9.224, 11.371], [6.748, 2.186, 5.121], [9.652, 2.568, 11.194], [2.865, 2.581, 6.123], [6.34, 3.605, 7.231], [8.898, 7.745, 6.045], [1.711, 3.65, 5.687], [1.023, 4.974, 6.298], [5.766, 0.5, 6.887], [0.03, 5.892, 12.721], [7.712, 5.795, 11.726], [5.43, 6.338, 5.762], [4.28, 2.982, 5.483], [6.402, 1.793, 11.384], [6.027, 9.98, 8.137], [9.657, 0.68, 7.817], [9.961, 4.523, 9.527], [5.428, 6.012, 7.377], [2.886, 7.628, 7.613], [1.308, 4.886, 7.9], [3.855, 4.929, 11.211], [1.225, 6.303, 10.236], [9.919, 5.189, 6.106], [6.677, 0.324, 9.338], [8.099, 8.212, 12.892], [6.574, 5.019, 8.014], [10.076, 2.051, 8.612], [5.82, 3.424, 5.69], [1.578, 2.81, 9.988], [6.741, 0.221, 10.973], [4.639, 3.767, 12.039], [1.267, 6.337, 11.881], [6.456, 7.503, 5.332], [4.005, 1.921, 10.311], [9.416, 7.981, 10.66], [7.07, 8.876, 7.546], [1.657, 7.878, 12.247], [6.434, 6.062, 10.707], [6.523, 4.834, 9.602], [8.168, 7.414, 11.539], [4.827, 2.176, 11.748], [9.526, 9.588, 10.437], [3.097, 2.569, 7.723], [2.08, 8.963, 5.527], [1.762, 10.338, 6.357], [2.645, 7.499, 6.008], [8.332, 1.097, 7.007], [2.472, 10.2, 7.801], [7.482, 9.965, 5.187], [10.321, 6.966, 8.057], [2.47, 8.763, 9.953], [4.007, 6.961, 5.319], [0.441, 5.727, 8.989], [2.788, 10.212, 12.151], [2.395, 1.121, 5.603], [9.478, 9.979, 8.877], [3.57, 4.398, 9.7], [0.201, 0.15, 6.687], [9.241, 6.435, 6.935], [7.943, 5.784, 7.627], [10.468, 2.974, 9.913], [3.154, 8.936, 8.535], [0.422, 10.016, 11.131], [3.055, 2.876, 9.345], [5.884, 4.93, 5.034], [5.451, 4.664, 20.78], [5.453, 8.164, 20.773], [7.978, 1.171, 20.974], [0.176, 8.245, 18.508], [7.975, 8.169, 20.971], [4.194, 1.164, 22.357], [5.871, 1.326, 18.579], [9.444, 4.666, 22.369], [2.724, 8.161, 20.964], [4.509, 1.009, 17.094], [3.8, 4.926, 17.805], [0.204, 1.177, 20.776], [9.806, 10.144, 17.875], [1.428, 6.627, 19.094], [4.196, 4.662, 22.363], [0.092, 2.971, 16.164], [3.078, 2.884, 17.391], [5.484, 2.916, 22.737], [7.289, 6.326, 14.685], [0.2, 4.664, 20.786], [9.444, 8.167, 22.358], [7.019, 8.404, 14.595], [2.207, 6.161, 17.323], [3.045, 2.91, 22.792], [1.569, 4.321, 16.532], [6.873, 2.96, 19.142], [0.236, 9.919, 22.72], [5.697, 9.766, 11.651], [1.612, 9.915, 21.253], [0.202, 8.163, 20.775], [2.728, 1.167, 20.967], [3.045, 9.912, 22.778], [6.423, 6.372, 19.135], [0.595, 1.146, 18.655], [5.547, 4.54, 18.73], [3.336, 9.555, 15.007], [8.294, 6.422, 22.791], [9.448, 1.168, 22.36], [5.455, 1.174, 20.778], [1.608, 2.914, 21.266], [6.591, 9.91, 19.015], [5.484, 9.915, 22.725], [3.071, 6.527, 15.312], [6.86, 6.417, 21.262], [4.416, 9.825, 13.265], [7.976, 4.668, 20.983], [6.017, 8.073, 16.455], [3.046, 6.417, 22.788], [6.94, 8.044, 18.298], [6.863, 9.919, 21.261], [1.71, 2.743, 19.094], [8.518, 9.26, 15.523], [8.789, 0.503, 16.404], [7.0, 1.362, 16.739], [4.193, 8.162, 22.352], [1.608, 6.412, 21.265], [8.297, 9.918, 22.789], [5.447, 1.658, 15.344], [0.234, 6.419, 22.737], [6.86, 2.918, 21.268], [1.52, 9.864, 19.11], [6.654, 3.19, 14.504], [0.775, 7.518, 16.772], [1.525, 1.612, 16.816], [5.082, 7.983, 13.907], [9.79, 1.517, 14.998], [9.287, 4.355, 15.34], [3.565, 7.795, 17.52], [8.296, 2.917, 22.796], [5.484, 6.416, 22.729], [0.236, 2.914, 22.74], [2.724, 4.663, 20.98], [-0.248, 7.156, 14.767], [4.494, 1.454, 13.148], [7.439, 4.629, 15.393], [3.773, 9.132, 19.169], [2.598, 5.356, 12.129], [7.693, 2.704, 9.756], [3.282, 4.588, 14.286], [8.786, 7.667, 18.212], [4.022, 3.01, 15.577], [9.944, 0.977, 12.812], [4.448, 2.77, 18.852], [9.587, 2.224, 17.627], [6.947, 7.559, 10.375], [6.676, 4.665, 17.029], [9.153, 4.224, 12.665], [4.072, 8.009, 15.734]]}, "run_times": ["melt and quench of 2 cells with the learned potential PET-MAD, 64 runs (160 atoms): 1,994 to 6,026 s each on 4 vCPUs (AMD EPYC, Intel Xeon).", "r²SCAN relaxation, 127 runs (160 atoms): 106 to 1,113 s each on 16 vCPUs (AMD EPYC, Intel Xeon).", "HSE06 single point, 4 runs (160 atoms): 590 to 739 s each on 16 vCPUs (AMD EPYC, Intel Xeon)."]}